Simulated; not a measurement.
{"formula": "Y4FeIn", "space_group": "C2/c", "property": "magnetic moments under pressure", "method": {"name": "r²SCAN, from cells of slightly less and more volume with the shape and atoms relaxed, at 0 K", "program": "dft", "known_error": "In our tests of r²SCAN on three strongly magnetic metals, the net moment's fall with pressure was within 12% of the measured one in two of them, but three times too small in YFe₂, and in 29 crystals whose d ln m/d ln V was 1 or more, another meta-GGA found no magnetic order in half, and typically differed by a factor of two in the rest."}, "notes": ["The remaining notes are on the crystal's structure and ground state.", "r²SCAN puts the magnetic metals Cr, Fe and Co too low in energy beside many of their compounds, so one that has been made can seem unstable, most of all where that element is among its competing phases.", "r²SCAN can give a metal moments that are too large, or that the real one lacks, and can choose the wrong order."], "caution": "Some of these results are doubtful; see the notes after them.", "structure": {"cell": {"a": 8.787, "b": 13.256, "c": 6.054, "beta": 108.88}, "sites": [["Y", "8f", 0.1078, 0.1716, 0.0533], ["Y", "8f", 0.2166, 0.4255, 0.3753], ["Fe", "4e", 0, 0.0005, 0.25], ["In", "4e", 0, 0.6268, 0.25]], "relaxed_in": "r²SCAN", "starting_structure": "a calculated one from the Alexandria database"}, "values": {"log_moment_slope_with_log_volume": 0.56, "hydrostatic_bulk_modulus_GPa": 45.3}, "ground_state": {"method": "r²SCAN", "program": "dft", "energy_above_hull_meV_per_atom": 95, "magnetic_order": "antiferromagnetic"}, "notes_on_the_results": {"notes": ["With 2% less and more volume (steps of 0.02 in ln V), and the shape and atoms relaxed, in the same magnetic order, the pressure changes by +0.94 and −0.87 GPa, which is a bulk modulus of 45.3 GPa. Each 1% of volume changes a by 0.29%, b by 0.32% and c by 0.38%, and the angles too.", "The integral of the spin density's size, which is 0.95 μB per atom, changes by −1.18% when squeezed and by +1.07% when stretched, so d ln m/d ln V is 0.56.", "Its elastic constants didn't settle whether the structure is mechanically stable, and these results are for it with its symmetry kept."]}, "run_times": {"this_property": ["r²SCAN relaxation in a fixed cell, 7 runs (24 atoms, 144 k-points, spin-polarised): from 1.7 min (2 steps) to 6.8 min (3 steps) on 16 vCPUs, summing to 25 min."]}}